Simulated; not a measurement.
{"formula": "La2FeZnN", "space_group": "P4/mmm", "property": "relaxed structure and formation energy", "method": {"name": "r²SCAN", "program": "dft", "known_error": "On magnetic metals in our tests, it missed measured formation enthalpies by 0.08 eV per atom and volumes by 2% on average. Its competing phases and elements may have used any of our builds. Put on one zero, their energies agreed within 0.13 meV per atom in nine of ten, but about one magnetic run in fifty ended in another state."}, "notes": ["A learned potential took the relaxation's first steps, and DFT finished it. No distortion of lower symmetry was looked for, except any that an order of spins or orbitals brings, so the crystal may be unstable against one.", "The hull is built from a list of measured and predicted phases of these elements, in the same method. Most of those were relaxed by a learned potential and then loosely by DFT, which in a few left the potential's cell as it was.", "In our tests the cohesive energies of 22 transition metals missed by 0.4 eV per atom on average, and a compound carries its elements' errors in proportion.", "The states at the Fermi level are averaged over about 0.1 eV.", "Our list of phases has no other structure of this formula, so none was compared.", "r²SCAN can give a metal moments that are too large, or that the real one lacks, and can choose the wrong order.", "r²SCAN puts the magnetic metals Cr, Fe and Co too low in energy beside many of their compounds, so this crystal's energy above the hull may be too high."], "values": {"formation_energy_eV_per_atom": -0.675, "energy_above_hull_meV_per_atom": 79, "cohesive_energy_eV_per_atom": 4.43, "band_gap_eV": 0.0, "states_at_fermi_level_per_eV_per_atom": 0.36, "unenhanced_sommerfeld_coefficient_mJ_per_K2_per_mol_of_atoms": 0.86, "density_g_per_cm3": 6.59, "volume_Å3_per_atom": 20.82, "magnetic_order": "antiferromagnetic", "kind_of_order_is_decided_in_this_method": true, "net_moment_μB_per_formula_unit": 0.0, "dimensions_of_bonding": 3, "is_polar": false, "nearest_neighbours_Å": {"Fe–N": 1.84, "La–N": 2.66, "La–Zn": 3.23}, "neighbours": {"La": "2 N at 2.66 Å (180° apart), 4 Fe at 3.23 Å, 4 Zn at 3.23 Å and 6 La (2 at 3.68 and 4 at 3.76 Å)", "Fe": "2 N at 1.84 Å (180° apart) and 8 La at 3.23 Å", "Zn": "8 La at 3.23 Å", "N": "2 Fe at 1.84 Å (180° apart) and 4 La at 2.66 Å [NFe₂La₄ octahedron]"}, "shortest_distances_of_other_pairs_Å": {"Fe–Fe": 3.68, "Zn–Zn": 3.68, "Fe–Zn": 3.76}, "lowest_mixture_of_other_formulas": [{"formula": "La3ZnN", "space_group": "Pnma", "share_of_atoms": 0.333, "formation_energy_eV_per_atom": -0.799, "structure_is_from": "OQMD"}, {"formula": "LaN", "space_group": "I4mm", "share_of_atoms": 0.267, "formation_energy_eV_per_atom": -1.531, "structure_is_from": "our own calculations"}, {"formula": "LaZn2", "space_group": "Imma", "share_of_atoms": 0.2, "formation_energy_eV_per_atom": -0.4, "structure_is_from": "the Materials Project"}, {"formula": "Fe", "share_of_atoms": 0.2}], "energy_above_that_mixture_meV_per_atom": 79}, "structure": {"cell": {"a": 5.317, "c": 3.681}, "sites": [["La", "2e", 0, 0.5, 0.5], ["Fe", "1a", 0, 0, 0], ["Zn", "1c", 0.5, 0.5, 0], ["N", "1b", 0, 0, 0.5]], "relaxed_in": "r²SCAN", "before_relaxation": {"source": "a calculated one from the Alexandria database", "space_group": "P4/mmm", "cell": {"a": 5.296, "c": 3.617}, "sites": [["La", "2e", 0, 0.5, 0.5], ["Fe", "1a", 0, 0, 0], ["Zn", "1c", 0.5, 0.5, 0], ["N", "1b", 0, 0, 0.5]]}}, "notes_on_the_results": {"notes": ["The formation energy is relative to double hcp La, ferromagnetic bcc Fe, hcp Zn and N₂ molecules.", "The LaN in the mixture lies 12 meV per atom below a measured form, which is in space group Fm-3m (COD 1537959)."]}, "run_times": {"relaxation_and_ground_state": ["The learned potential PET-OMat, first guess at the structure, which DFT may not use (5 atoms): 7 s on 4 vCPUs (AMD EPYC).", "r²SCAN single point, 12 runs: from 8 s (5 atoms, 384 k-points, spin-polarised, light settings) to 26 s (5 atoms, 882 k-points, spin-polarised) on 4 vCPUs (AMD EPYC), summing to 2.8 min.", "r²SCAN single point, 3 runs (spin-polarised): from 10 s (10 atoms, 490 k-points) to 25 s (20 atoms, 96 k-points, light settings) on 16 vCPUs (AMD EPYC), summing to 47 s.", "r²SCAN relaxation (5 atoms, 350 k-points, spin-polarised, 5 steps): 24 s on 4 vCPUs (AMD EPYC).", "r²SCAN relaxation, 4 runs (spin-polarised): from 11 s (5 atoms, 882 k-points, 4 steps) to 29 s (20 atoms, 90 k-points, 5 steps) on 16 vCPUs (AMD EPYC), summing to 67 s.", "r²SCAN single point with band energies (10 atoms, 490 k-points, bands at 123 k-points, spin-polarised): 21 s on 16 vCPUs (AMD EPYC).", "Together these used 49 vCPU-minutes."]}}